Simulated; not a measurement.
{"formula": "C15H12ClN3O4", "space_group": "Cc", "property": "refractive index and optical absorption", "method": {"name": "r²SCAN+rVV10 by independent particles, moved to HSE06's gap, without excitons, local fields, phonons or spin–orbit coupling", "program": "dft", "known_error": "In our tests on three crystals of molecules or rare-gas atoms the refractive index was 6 to 9% too high, partly because their relaxed cells are denser than the measured ones."}, "notes": ["Local fields, which are strong in a molecule or a molecular ion, would lower the index most along its bonds, and can halve the birefringence, though they hardly changed a carbonate's.", "The onsets rest on HSE06's gap, which is too narrow in such crystals, and leave out excitons, which lower a real edge and so take back much of that error, or reverse it. In our two tests, that gap lay 0.3 and 0.4 eV above the measured edge of absorption.", "Coordinates of k are in the reciprocal axes of the conventional cell.", "The remaining notes are on the crystal's structure and ground state.", "In a crystal of molecules, the gap in r²SCAN+rVV10 was typically 35 to 45% narrower than by G₀W₀ in our tests."], "structure": {"cell": {"a": 11.045, "b": 13.447, "c": 9.272, "beta": 97.65}, "sites": [["C", "4a", 0, 0.0622, 0], ["C", "4a", 0.0739, 0.2451, 0.8943], ["C", "4a", 0.0911, 0.1547, 0.8251], ["C", "4a", 0.1102, 0.3334, 0.8342], ["C", "4a", 0.1461, 0.1537, 0.6973], ["C", "4a", 0.1619, 0.3331, 0.7048], ["C", "4a", 0.1788, 0.2417, 0.6377], ["C", "4a", 0.1967, 0.4222, 0.6265], ["C", "4a", 0.2812, 0.3313, 0.2006], ["C", "4a", 0.3194, 0.1491, 0.1694], ["C", "4a", 0.3264, 0.2479, 0.1228], ["C", "4a", 0.3592, 0.0694, 0.0921], ["C", "4a", 0.3767, 0.2639, -0.0057], ["C", "4a", 0.4077, 0.0867, 0.9648], ["C", "4a", 0.4152, 0.1844, 0.918], ["H", "4a", 0.0339, 0.2478, 0.9948], ["H", "4a", 0.0629, 0.0856, 0.0946], ["H", "4a", 0.0966, 0.4025, 0.8902], ["H", "4a", 0.1598, 0.0828, 0.6463], ["H", "4a", 0.2192, 0.2418, 0.5376], ["H", "4a", 0.218, 0.4874, 0.3142], ["H", "4a", 0.2595, 0.3204, 0.3108], ["H", "4a", 0.3539, -0.0055, 0.1333], ["H", "4a", 0.3837, 0.3387, 0.954], ["H", "4a", 0.4405, 0.0265, 0.9034], ["H", "4a", 0.4191, 0.3905, 0.4898], ["H", "4a", 0.4727, 0.5147, 0.5125], ["O", "4a", 0.0574, 0.0652, 0.871], ["O", "4a", 0.2005, 0.4193, 0.494], ["O", "4a", 0.4772, 0.2907, 0.7475], ["O", "4a", 0.4905, 0.1324, 0.7102], ["N", "4a", 0.2265, 0.4932, 0.2055], ["N", "4a", 0.2657, 0.4149, 0.1337], ["N", "4a", 0.4646, 0.2039, 0.7832], ["Cl", "4a", 0.2581, 0.1221, 0.3267]], "relaxed_in": "r²SCAN+rVV10", "starting_structure": "a measured one from the Crystallography Open Database"}, "values": {"refractive_index_at_long_wavelengths": 1.91, "electronic_permittivity": 3.63, "refractive_index_at_589_nm": 2.02, "refractive_index_at_589_nm_by_polarisation": {"at 31° from a": 1.57, "at 24° from c": 2.12, "along b": 2.31}, "birefringence_at_long_wavelengths": 0.591, "birefringence_at_589_nm": 0.739, "abbe_number": 8.3, "onset_of_direct_absorption_at_1_per_μm_eV": 2.89, "onset_above_band_gap_eV": 0.01, "onset_of_direct_absorption_at_10_per_μm_eV": 2.94, "direct_absorption_at_589_nm_per_μm": 0, "efficiency_of_an_ideal_solar_cell_0.5_μm_thick_by_direct_absorption_percent": 4.4}, "ground_state": {"method": "r²SCAN+rVV10", "program": "dft", "energy_above_hull_meV_per_atom": 389, "magnetic_order": "none"}, "notes_on_the_results": {"notes": ["Every transition is moved up by 0.81 eV, which makes the least direct gap 2.89 eV, as in HSE06. That is also its band gap, to within 0.02 eV.", "The transition across r²SCAN+rVV10's least direct gap, at a point near k = (0.41, 0, 0.44), is weak: its Kane energy 2|p|²/m is 0.08 eV, as a mean over polarisations. That is summed over the 2 transitions within about 0.03 eV of the lowest. The first transition at that point whose mean Kane energy is 1 eV or more lies 0.84 eV higher. But absorption is strong just above that gap, so the transition across the least direct gap doesn't describe the edge.", "The polarisations' onsets lie close together: their spread, from where one reaches 1 per μm to where all do, is 0.01 eV.", "Up to 10 eV, the mean ε₂, smoothed by 0.1 eV, has 5 peaks, of which the lowest in energy and the most prominent are 6.3 at 3.7 eV, 2.7 at 4.3 eV, 3.3 at 5.3 eV and 2.4 at 6.2 eV.", "Sunlight (AM1.5G) offers 2.6 mA/cm² above the band gap of 2.87 eV, of which a film 500 nm thick on a mirror, with no reflection at its front, absorbs 1.9. With only the radiative loss of a perfect absorber with that gap, a film's efficiency would be 4.4%.", "The remaining notes are on the crystal's structure and ground state.", "Its volume ends 8% smaller than in the measured structure from which it began. The calculation leaves out thermal and zero-point expansion."]}, "run_times": {"this_property": ["HSE06 single point with band energies (70 atoms, 18 k-points, bands at 7 k-points): 75 s on 32 vCPUs (Intel Xeon).", "r²SCAN+rVV10 single point with independent-particle optics (70 atoms, 30 k-points, 285 bands, k·p interpolation between the k-points): 2.5 min on 16 vCPUs (Intel Xeon).", "r²SCAN+rVV10 single point with independent-particle optics (70 atoms, 30 k-points, 1 k-point for the optics, 90 empty bands): 64 s on 16 vCPUs (Intel Xeon).", "Together these used 97 vCPU-minutes."]}}